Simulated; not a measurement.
{"formula": "Zr6Ru5Cu", "space_group": "Immm", "property": "orbital make-up of the electronic states", "method": {"name": "r²SCAN, with Löwdin's projections of the states", "program": "our DFT code", "known_error": "In our tests on 61 crystals, our DFT code and VASP agreed within 0.05 eV on a centre and 1 point on a share nine times in ten, but another choice of orbitals often changes a share by 10 to 60% of itself, and typically moves a centre by 0.1 eV, or by 0.3 for an early metal's d and 0.7 for a metal's p."}, "notes": ["Our DFT code projects the states on free atoms' orbitals, made orthogonal by Löwdin's method, and our own script averages over energy, so counts and shares are approximate.", "A shell's centre is the mean energy of the middle 80% of its filled states, over all its element's atoms, and its marks are the means around their 10% and 90% points. Its count includes its share of the bonds, so a formally empty shell has one too.", "Energies are from the Fermi level, and states are counted down to −12 eV, or −17 for Zr 4d. A shell may have gaps between its marks, so its centre is a mean and needn't be a level. Weight in a distant band can pull a mark far out, and the centre too.", "Densities of states are of both spins, and are converged to about 5%, except beside narrow peaks and in dips. Those at the Fermi level are averaged over about 0.1 eV, so beside a steep edge they take in its tail.", "The rest of the states lies in shells that aren't named, such as most elements' outer s, or in no orbital, as between the atoms. Most metals' empty p shells aren't projected on, so their neighbours' counts and shares take in part of that weight."], "structure": {"cell": {"a": 4.616, "b": 6.497, "c": 13.871}, "sites": [["Zr", "4g", 0, 0.2495, 0], ["Zr", "8l", 0, 0.2496, 0.333], ["Ru", "2b", 0, 0.5, 0.5], ["Ru", "4i", 0, 0, 0.1666], ["Ru", "4j", 0.5, 0, 0.3332], ["Cu", "2c", 0.5, 0.5, 0]], "relaxed_in": "r²SCAN", "starting_structure": "a calculated one from the Alexandria database"}, "values": {"filled_shells": {"Zr 4d": {"electrons_per_atom": 2.9, "centre_eV": -2.73, "lower_mark_eV": -4.4, "upper_mark_eV": -0.6}, "Ru 4d": {"electrons_per_atom": 7.4, "centre_eV": -2.7, "lower_mark_eV": -4.1, "upper_mark_eV": -1.4}, "Cu 3d": {"electrons_per_atom": 9.7, "centre_eV": -3.38, "lower_mark_eV": -4.0, "upper_mark_eV": -2.2}}, "states_at_the_fermi_level_per_eV_per_atom": 0.38, "mean_states_per_eV_per_atom_in_ranges_from_the_fermi_level": {"−1.5 to 0 eV": 0.54, "−0.3 to 0 eV": 0.52, "0 to 0.3 eV": 0.35, "0 to 1.5 eV": 0.88}, "shares_at_the_fermi_level_percent": {"Zr 4d": 52, "Ru 4d": 24, "Cu 3d": 3, "the rest": 21}, "states_at_the_fermi_level_per_eV_per_atom_of_its_element": {"Zr 4d": 0.39, "Ru 4d": 0.22, "Cu 3d": 0.15}}, "ground_state": {"method": "r²SCAN", "program": "our DFT code", "energy_above_hull_meV_per_atom": 22, "magnetic_order": "none"}, "notes_on_the_results": {"notes": ["Within 1.5 eV of the Fermi level the density of states, per eV and atom and averaged over about 0.1 eV, is highest (1.50) at the upper end of that range. Within 1.5 eV of the Fermi level it is lowest (0.32) at +0.10 eV."]}, "run_times": {"this_property": ["Our DFT code, r²SCAN single point with density of states (12 atoms, 8×8×8 k-mesh, 15×15×15 k-mesh for the density of states): 65 s on 16 vCPUs (AMD EPYC)."]}}